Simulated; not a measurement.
{"subject": "Segregation of Ni in place of Al to the Σ5 (310)[001] symmetric tilt boundary of NiAl (CsCl type)", "series": ["Guests in place of Al at the Σ5 (310)[001] symmetric tilt boundary of NiAl (CsCl type), in which the guest changes", "Ni in place of Al at the grain boundaries of NiAl (CsCl type), in which the boundary changes"], "method": "Plane-wave PAW r²SCAN, at a cutoff of 480 eV, with no spin–orbit coupling, zero-point energy or entropy. The periodic cell has 168 sites and one guest for every 0.78 nm² of the boundary, 8.6 Å from its images. Its size is fixed, and its second boundary, whose atoms are held, is 13.1 Å away. The learned potential PET-MAD proposed forms at the boundary from 34 starts. r²SCAN relaxed 4 of those forms, mostly the likeliest to be lowest. The perfect crystal, in a cell of 128 sites, was searched likewise. A guest beside a vacancy wasn't tried, and a large one may lie lower there. Relaxations ran to 0.015 eV/Å, looser than the program's default, on 5 k-points with a Gaussian smearing of 0.25 eV. Each energy is a single point on 28 k-points, at a smearing of 0.15 eV, with a search for lower electronic states, extrapolated to no smearing. In those the program solves a few k-points and interpolates to the rest, which isn't its default, and the search's trials take a coarser mesh. The other cells' meshes are about as dense. The other methods are such single points on r²SCAN's lowest structures, scaled to their own volume of NiAl: PBEsol (360 eV, lengths × 0.9993) and RPBE (360 eV, lengths × 1.0186). Neighbours are an element's atoms up to 1.25 times as far as its nearest. A Bader charge is left out where the program warned that the basins are ill-defined. A segregation energy is a form's energy less that of the guest's lowest form in the perfect crystal, so a negative one means that the boundary binds it. Whether the guest would dissolve or precipitate isn't tested.", "known_errors": "In our tests on 6 cases in conducting compounds, twice the area moved the lowest segregation energy by 0.03 eV on average (3% of the mean size, and at most 0.05 eV), and the change in the work of separation by 0.02 eV on average (2% of the mean size, and at most 0.03 eV). Harder searches on other potentials found a form over 0.05 eV lower, in the bulk or at the boundary, in 1 of 20 random cases, and on the faces in 1 of 20. The wider cells were of NiAl, RuAl and TiN, the searches were in those, ZrN and TaN, and neither had a silicide or an antisite.", "lab_check": "Too few measurements could be compared to pass or fail our segregation energies in conducting compounds. Against the only one, a loosely measured free energy in NiAl, r²SCAN bound the guest too strongly, by 438% of the measured size.", "clean_boundary": {"method": "r²SCAN", "crystal": "CsCl type", "sigma": 5, "disorientation_deg": 36.87, "energy_J_m2": 1.22, "excess_volume_A": 0.39, "work_of_separation_J_m2": 3.52, "roomiest_hole_radius_A": 2.18, "roomiest_hole_radius_in_the_bulk_A": 1.6, "repeat_in_coincidence_cells": 1, "found_by": "A search of 664 trials on interatomic potentials, ranked by the learned PET-MAD, varied the grains' slide, the boundary's number of atoms and its repeat, at the crystal's composition. r²SCAN relaxed the lowest candidates, and this is the lowest of those that ended soundly, or the simplest that ties with it."}, "in_the_perfect_crystal": [{"form": "in place of Al", "r²SCAN": {"site_without_the_guest": {"neighbours": "8 Ni at a mean 2.48 Å and 6 Al at a mean 2.86 Å", "Voronoi_volume_A3": 11.7}, "guest_to_neighbours_A": {"Ni": [2.49, 2.49, 2.49, 2.49, 2.49, 2.49, 2.5, 2.5], "Al": [2.8, 2.8, 2.8, 2.8, 2.81, 2.81]}, "guest_Voronoi_volume_A3": 11.7, "largest_move_of_the_host_A": 0.06, "guest_Bader_charge_e": -0.22}}], "at_the_boundary": [{"form": "in place of Al, 1.3 Å from the plane", "such_places_per_nm2": 7.71, "r²SCAN": {"site_without_the_guest": {"neighbours": "6 Ni at a mean 2.48 Å and 6 Al at a mean 2.79 Å", "Voronoi_volume_A3": 12.9}, "guest_to_neighbours_A": {"Al": [2.34, 2.63, 2.65, 2.73, 2.73, 2.91], "Ni": [2.47, 2.47, 2.51, 2.52, 2.66, 2.66]}, "guest_Voronoi_volume_A3": 12.5, "largest_move_of_the_host_A": 0.2, "segregation_energy_eV": -0.61}}, {"form": "in place of Al, on the plane (the roomiest site)", "such_places_per_nm2": 3.86, "r²SCAN": {"site_without_the_guest": {"neighbours": "8 Ni at a mean 2.59 Å and 6 Al at a mean 2.96 Å", "Voronoi_volume_A3": 13.8}, "guest_to_neighbours_A": {"Ni": [2.61, 2.61, 2.61, 2.62, 2.7, 2.7, 2.7, 2.71], "Al": [2.68, 2.68, 2.77, 2.77, 3.08, 3.08]}, "guest_Voronoi_volume_A3": 13.8, "largest_move_of_the_host_A": 0.11, "segregation_energy_eV": 0.07}}, {"form": "in place of Al, 1.9 Å from the plane", "such_places_per_nm2": 7.71, "r²SCAN": {"site_without_the_guest": {"neighbours": "8 Ni at a mean 2.51 Å and 5 Al at a mean 2.89 Å", "Voronoi_volume_A3": 12.5}, "guest_to_neighbours_A": {"Ni": [2.47, 2.47, 2.52, 2.52, 2.54, 2.54, 2.59, 2.59], "Al": [2.55, 2.79, 2.79, 2.93, 2.95]}, "guest_Voronoi_volume_A3": 12.3, "largest_move_of_the_host_A": 0.16, "segregation_energy_eV": 0.11}}, {"form": "in place of Al, 2.9 Å from the plane (the tightest site)", "such_places_per_nm2": 7.71, "r²SCAN": {"site_without_the_guest": {"neighbours": "8 Ni at a mean 2.45 Å and 6 Al at a mean 2.90 Å", "Voronoi_volume_A3": 11.5}, "guest_to_neighbours_A": {"Ni": [2.42, 2.42, 2.46, 2.46, 2.47, 2.47, 2.48, 2.48], "Al": [2.67, 2.76, 2.81, 2.81, 2.96, 3.12]}, "guest_Voronoi_volume_A3": 11.4, "largest_move_of_the_host_A": 0.09, "segregation_energy_eV": 0.17}}], "lowest_form": {"segregation_energy_eV": {"r²SCAN": -0.61, "PBEsol": -0.6, "RPBE": -0.56}, "agreement": "The methods agree on the sign. In r²SCAN, PBEsol and RPBE the boundary binds the guest. They span 0.05 eV, or 8% of the largest."}, "cohesion": {"method": "The cell is parted at the weakest cut that was found for the clean boundary (others may be as weak) by 13 Å of vacuum, with a dipole correction, and relaxed. The change in the work of separation is the guest's energy on the faces less that in its lowest form at the boundary (Rice and Wang's measure), so a positive one strengthens it and a negative one embrittles it. This is ideal brittle parting, with no plasticity, and it matters only as far as the guest gathers there. r²SCAN relaxed 6 of the potential's forms on the faces.", "lab_check": "Too few measurements could be compared to pass or fail our changes to cohesion in conducting compounds. r²SCAN had the right sign for 0 of 2 guests that mechanical tests find to strengthen NiAl's boundaries, or for 2 of 2 with the guest left where the cut finds it. No other compound was checked.", "doubts": ["Some of these results are doubtful; see the notes after them."], "with_the_guest_in_its_lowest_form_on_or_just_under_either_face": {"form": "in place of Al, 2.7 Å beneath the outermost plane of a face that ends in Al and Ni", "r²SCAN": {"site_without_the_guest": {"neighbours": "8 Ni at a mean 2.50 Å and 6 Al at a mean 2.84 Å", "Voronoi_volume_A3": 11.9}, "guest_to_neighbours_A": {"Ni": [2.51, 2.51, 2.52, 2.52, 2.53, 2.53, 2.62, 2.62], "Al": [2.56, 2.68, 2.77, 2.8, 2.8, 2.9]}, "guest_Voronoi_volume_A3": 11.9, "largest_move_of_the_host_A": 0.2, "guest_Bader_charge_e": -0.3, "change_in_work_function_eV": -0.01, "segregation_energy_eV": -0.09}, "change_in_work_of_separation_eV_per_guest": {"r²SCAN": 0.52, "PBEsol": 0.51, "RPBE": 0.47}, "at_this_coverage": {"r²SCAN": {"J_m2": 0.11, "percent_of_the_clean_work": 3.0}}, "agreement": "The methods agree on the sign. In r²SCAN, PBEsol and RPBE it raises the work of separation of the boundary. They span 0.05 eV, or 10% of the largest."}, "with_the_guest_left_where_that_cut_finds_it": {"form": "in place of Al, 2.6 Å beneath the outermost plane of a face that ends in Ni, though open to the vacuum", "r²SCAN": {"site_without_the_guest": {"neighbours": "6 Ni at a mean 2.49 Å and 5 Al at a mean 2.89 Å"}, "guest_to_neighbours_A": {"Ni": [2.48, 2.48, 2.49, 2.49, 2.5, 2.5], "Al": [2.62, 2.77, 2.78, 2.78, 2.92]}, "largest_move_of_the_host_A": 0.25, "guest_Bader_charge_e": -0.31, "change_in_work_function_eV": -0.02, "segregation_energy_eV": 0.18}, "change_in_work_of_separation_eV_per_guest": {"r²SCAN": 0.78, "PBEsol": 0.8, "RPBE": 0.69}, "at_this_coverage": {"r²SCAN": {"J_m2": 0.16, "percent_of_the_clean_work": 4.6}}, "agreement": "The methods agree on the sign. In r²SCAN, PBEsol and RPBE it raises the work of this parting, which isn't the easiest. They span 0.11 eV, or 14% of the largest."}, "notes_on_the_results": {"doubts": ["In r²SCAN, on the faces, the cell without the guest is magnetic, which may be an artefact."]}}, "structure": {"about": "The lowest form at the boundary, relaxed in r²SCAN, in Å, from the guest outwards. The boundary is normal to z.", "cell": [[8.591, 0.0, 0.0], [0.0, 9.056, 0.0], [0.0, 0.0, 26.144]], "atoms": "Ni 0.00 0.00 0.00; Al 0.00 0.01 2.34; Ni 1.44 0.95 -1.77; Ni -1.44 0.95 -1.77; Ni -1.45 -1.92 -0.73; Ni 1.45 -1.92 -0.73; Al 0.00 2.57 -0.54; Al 0.00 -0.91 -2.49; Ni -1.51 1.76 1.30; Ni 1.51 1.76 1.30; Al -2.73 -0.01 -0.01; Al 2.73 -0.01 -0.01; Al 0.00 -2.64 1.22; Al -2.88 0.02 2.52; Al 2.88 0.02 2.52; Al 0.00 1.81 -3.50; Al -2.86 -0.93 -2.58; Al 2.86 -0.93 -2.58; Al -2.86 2.69 -0.61; Al 2.86 2.69 -0.61; Ni -1.43 -1.84 3.24; Ni 1.43 -1.84 3.24; Al 0.00 -3.66 -1.64; Al 0.00 2.73 3.08; Al -2.86 -2.70 1.25; Al 2.86 -2.70 1.25; Ni -1.40 0.95 4.16; Ni 1.40 0.94 4.16; Ni 1.42 3.57 -2.47; Ni -1.42 3.57 -2.47; Ni 1.42 -0.01 -4.40; Ni -1.43 -0.01 -4.40; Ni 1.42 -2.74 -3.45; Ni -1.42 -2.74 -3.45; Ni -4.29 0.90 -1.65; Ni -4.29 -1.84 -0.73; Ni -1.41 4.51 0.09; Ni 1.41 4.51 0.09; Ni -4.29 1.67 1.22; Al 2.88 1.80 -3.47; Al -2.88 1.80 -3.47; Al -2.86 -3.65 -1.64; Al 2.87 -3.65 -1.64; Al -2.88 2.73 3.10; Al 2.88 2.73 3.10; Al 0.00 -0.89 5.06; Ni -1.43 -4.46 2.44; Ni 1.43 -4.46 2.44; Al 0.00 -3.60 4.16; Al 0.00 -1.83 -5.26; Ni -4.29 -1.84 3.26; Al -2.86 -0.90 5.09; Al 2.86 -0.90 5.09; Ni -4.29 0.95 4.22; Ni 1.44 2.70 -5.28; Ni -1.44 2.70 -5.28; Ni -4.30 3.58 -2.47; Ni 4.29 -0.01 -4.41; Ni 4.30 -2.75 -3.47; Al -2.85 -3.61 4.17; Al 2.86 -3.61 4.17; Ni -4.30 -4.51 0.09; Al 0.00 4.49 -4.33; Al 0.00 1.82 5.97; Al 2.86 -1.83 -5.27; Al -2.86 -1.83 -5.27; Al 0.00 0.91 -6.22; Ni -1.42 3.61 4.98; Ni 1.43 3.61 4.98; Ni -4.29 -4.45 2.45; Ni -1.43 -2.71 5.98; Ni 1.43 -2.71 5.98; Al 2.86 4.49 -4.32; Al -2.86 4.49 -4.32; Al -2.85 1.82 5.97; Al 2.85 1.82 5.97; Al 2.86 0.91 -6.21; Al -2.86 0.91 -6.21; Ni -1.43 0.02 6.91; Ni 1.43 0.02 6.91; Ni 1.43 -0.92 -7.08; Ni -1.43 -0.92 -7.08; Ni -1.43 -3.66 -6.13; Ni 1.43 -3.66 -6.13; Ni 4.29 2.70 -5.27; Ni -4.29 3.60 4.99; Ni -4.29 -2.71 5.98; Al 0.00 3.59 -7.07; Al 0.00 -1.81 7.79; Ni -4.30 0.02 6.92; Al 0.00 4.51 6.84; Ni 4.30 -3.66 -6.13; Ni 4.29 -0.92 -7.08; Ni 1.43 2.71 7.77; Ni -1.43 2.71 7.77; Ni 1.43 1.82 -8.07; Ni -1.43 1.82 -8.07; Al 0.00 -2.73 -7.96; Al 2.86 3.59 -7.07; Al -2.87 3.59 -7.07; Al -2.86 -1.81 7.79; Al 2.86 -1.81 7.79; Al -2.86 4.51 6.84; Al 2.86 4.51 6.84; Al 0.00 0.93 8.73; Al 2.86 -2.73 -7.96; Al -2.87 -2.73 -7.96; Al 0.00 -0.01 -8.90; Al 2.86 0.93 8.73; Al -2.86 0.93 8.73; Ni 4.30 2.71 7.76; Ni 4.29 1.82 -8.07; Al 2.86 -0.01 -8.90; Al -2.86 -0.01 -8.90; Ni 1.43 -3.64 8.64; Ni -1.43 -3.64 8.64; Ni 1.43 -0.90 9.60; Ni -1.43 -0.90 9.60; Ni 1.43 4.47 -8.84; Ni -1.43 4.47 -8.84; Ni 1.43 -1.78 -9.80; Ni -1.43 -1.78 -9.80; Al 0.00 3.60 9.58; Ni 4.30 -3.64 8.64; Al 0.00 2.71 -9.96; Ni 4.29 -0.90 9.60; Al 2.86 3.60 9.58; Al -2.87 3.60 9.58; Al 2.86 2.71 -9.96; Al -2.87 2.71 -9.96; Ni 1.43 0.84 -10.64; Ni -1.43 0.84 -10.64; Ni 4.29 4.47 -8.84; Al 0.00 -2.72 10.47; Ni 1.43 1.83 10.59; Ni -1.43 1.83 10.59; Ni 4.29 -1.78 -9.80; Al 0.00 -3.64 -10.54; Al 2.86 -2.72 10.47; Al -2.87 -2.72 10.47; Al 0.00 0.00 11.41; Ni 4.29 0.84 -10.64; Al 2.86 -3.64 -10.54; Al -2.87 -3.64 -10.54; Ni 4.29 1.83 10.58; Al 2.86 0.00 11.41; Al -2.87 0.00 11.41; Al 0.00 -0.96 -11.82; Al 2.86 -0.96 -11.82; Al -2.87 -0.96 -11.82; Ni 1.43 4.48 11.35; Ni -1.43 4.48 11.35; Ni 1.43 3.71 -11.82; Ni -1.43 3.71 -11.82; Ni 1.43 -1.78 12.32; Ni -1.43 -1.78 12.32; Al 0.00 2.71 12.48; Ni 4.29 4.48 11.35; Al 2.86 2.71 12.48; Al -2.87 2.71 12.48; Ni 1.43 0.84 -12.99; Ni -1.43 0.84 -12.99; Ni 4.29 3.71 -11.82; Ni 4.29 -1.78 12.32; Al 0.00 -3.64 13.05; Ni 4.29 0.84 -12.99; Al 2.86 -3.64 13.05; Al -2.87 -3.64 13.05"}, "run_times": ["relaxations with the learned potential PET-MAD, which propose the guest's sites, 3 runs (128 to 168 atoms): 34 to 161 s each on 16 vCPUs (AMD EPYC, Intel Xeon).", "r²SCAN relaxation, 4 runs (128 to 168 atoms): 86 to 270 s each on 8 vCPUs (AMD EPYC).", "r²SCAN single point, with a search for lower electronic states, in the DFT code, 9 runs (128 to 168 atoms): 30 to 125 s each on one H200.", "r²SCAN single point, with a search for lower electronic states, in the DFT code (128 atoms): 240 s on 16 vCPUs (AMD EPYC).", "PBEsol stresses of the perfect crystal, for its lattice, in the DFT code (2 atoms): 5 s on 16 vCPUs (AMD EPYC).", "PBEsol single point, with a search for lower electronic states, in the DFT code, 5 runs (128 to 168 atoms): 22 to 35 s each on one H200.", "PBEsol single point, with a search for lower electronic states, in the DFT code (128 atoms): 56 s on 16 vCPUs (AMD EPYC).", "RPBE stresses of the perfect crystal, for its lattice, in the DFT code (2 atoms): 7 s on 16 vCPUs (AMD EPYC).", "RPBE single point, with a search for lower electronic states, in the DFT code, 6 runs (128 to 168 atoms): 21 to 39 s each on one H200.", "RPBE single point, with a search for lower electronic states, in the DFT code (128 atoms): 88 s on 16 vCPUs (AMD EPYC).", "r²SCAN relaxation, 10 runs (168 atoms): 16 to 37 s each on one H200.", "PBEsol single point, with a search for lower electronic states, in the DFT code (168 atoms): 22 s on one H100.", "r²SCAN relaxation, 2 runs (168 atoms): 30 s each on one H100.", "r²SCAN single point, with a search for lower electronic states, in the DFT code (168 atoms): 107 s on one H100."]}